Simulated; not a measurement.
{"formula": "Sr2Bi2O5", "space_group": "Pnma", "property": "relaxed structure and ground state", "method": {"name": "revPBE+D3", "program": "dft", "in_general": "The crystal is relaxed with density functional theory in a plane-wave PAW code, using revPBE+D3, with spin. That is revPBE, a GGA functional, with the D3(BJ) correction for dispersion forces. DFT starts from a learned potential's guess (PET-MAD or PET-OMat) where that lies near the starting structure, and from the starting structure too where the guess goes far. A few collinear magnetic orders are tried wherever a moment survives, and the relaxation keeps the starting symmetry unless such an order lowers it. All this is at 0 K, for perfectly ordered crystals, without zero-point energy, spin–orbit coupling or a Hubbard U.", "caveats": ["Spin–orbit coupling, which is left out, may narrow this gap. In our tests on 266 insulators with bismuth, pooled over methods from PBE and r²SCAN to hybrids and G₀W₀, it took 0.45 eV off the gap in the median, and up to 1.7.", "It has also been described in Cmcm. This is the ordered structure in its subgroup Pnma."]}, "structure": {"cell": {"a": 14.298, "b": 6.211, "c": 7.642}, "sites": [["Sr", "4c", 0.0534, 0.25, 0.1231], ["Sr", "4c", 0.0652, 0.25, 0.6266], ["Bi", "4c", 0.3065, 0.25, 0.3655], ["Bi", "4c", 0.313, 0.25, 0.886], ["O", "4c", 0.2536, 0.25, 0.6274], ["O", "8d", 0.0881, 0.5084, 0.3677], ["O", "8d", 0.0937, 0.5096, 0.8816]], "relaxed_in": "revPBE+D3", "starting_structure": "a calculated one from the Materials Project", "before_relaxation": {"space_group": "Pnma", "cell": {"a": 14.326, "b": 6.208, "c": 7.675}, "sites": [["Sr", "4c", 0.0527, 0.25, 0.123], ["Sr", "4c", 0.0654, 0.25, 0.6266], ["Bi", "4c", 0.3068, 0.25, 0.3675], ["Bi", "4c", 0.314, 0.25, 0.884], ["O", "4c", 0.2551, 0.25, 0.6278], ["O", "8d", 0.0874, 0.5091, 0.3671], ["O", "8d", 0.0938, 0.5101, 0.882]]}}, "values": {"volume_Å3_per_atom": 18.85, "density_g_per_cm3": 6.59, "formation_energy_eV_per_atom": -1.981, "band_gap_eV": 2.3, "least_direct_gap_eV": 2.34, "magnetic_order": "none"}, "notes_on_the_results": {"notes": ["Relaxed Sr₂Bi₂O₅: space group Pnma, 36 atoms in the primitive cell, 18.85 Å³ per atom, 6.59 g/cm³", "Neighbours: Sr1 has 6 O (2 at 2.51, 2 at 2.52 and 2 at 2.58 Å) [distorted SrO₆ trigonal prism]. Sr2 has 7 O at 2.56 to 2.69 Å. Bi1 and Bi2 have 3 O at 2.07 to 2.15 Å [BiO₃ trigonal pyramid]. O1 has 2 Bi at 2.14 and 2.15 Å (136° apart) and 1 Sr at 2.69 Å. O2 and O3 have 1 Bi at 2.07 Å and 3 Sr at 2.51 to 2.66 Å. The shortest Sr–Bi distance is 3.53 Å, Bi–Bi 3.55 Å and Sr–Sr 3.80 Å.", "Formation energy: −1.981 eV per atom, from fcc Sr (space group Fm-3m), rhombohedral Bi (space group R-3m) and O₂ molecules.", "Magnetism: no moments survive from a start with parallel spins.", "Band gap (revPBE+D3): 2.30 eV, indirect, from Γ to a point near k = (0, 0.27, 0). At their nearest, the two edges' k-points lie 0.28 Å⁻¹ apart. The least direct gap is 2.34 eV, at a point near k = (0, 0.21, 0). Spin–orbit coupling, which is left out, may narrow this gap. In our tests on 266 insulators with bismuth, pooled over methods from PBE and r²SCAN to hybrids and G₀W₀, it took 0.45 eV off the gap in the median, and up to 1.7. Here k is in the reciprocal axes of the conventional cell."]}, "run_times": {"this_calculation": ["The learned potential PET-MAD, first guess at the structure, which DFT may not use (36 atoms): 17 s on 4 vCPUs (Intel Xeon).", "revPBE+D3 single point, 2 runs (36 atoms): 31 s (60 k-points) and 48 s (18 k-points, spin-polarised) on 4 vCPUs.", "revPBE+D3 relaxation (36 atoms, 18 k-points, 6 steps): 16 s on 16 vCPUs (AMD EPYC).", "revPBE+D3 single point with band energies, 2 runs (36 atoms, 18 k-points): 17 s (bands at 18 k-points) and 32 s (bands at 36 k-points) on 16 vCPUs (AMD EPYC).", "revPBE+D3 single point with band energies (36 atoms, 18 k-points, bands at 7 k-points): 20 s on 4 vCPUs (AMD EPYC).", "s-dftd3, D3 dispersion energies at several volumes (36 atoms): 2 s on 4 vCPUs (AMD EPYC).", "Together these used 25 vCPU-minutes."]}}